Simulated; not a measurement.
{"formula": "La2GaAs", "space_group": "Cmcm", "property": "electric field gradients and quadrupole couplings", "method": {"name": "r²SCAN+rVV10", "program": "dft", "known_error": "In our tests on 74 crystals, 83 quadrupole couplings of various elements lay typically 10% from the measured ones, and within 25% four times in five, though small ones can be far off."}, "notes": ["The gradients are for atoms at rest. Vzz is the tensor's principal value of largest size. A coupling is the size of eQVzz/h, for the isotope's tabulated quadrupole moment Q (Stone, IAEA, INDC(NDS)-0833, 2021). A site's number counts its element's sites in the structure's order."], "caution": "Some of these results are doubtful; see the notes after them.", "structure": {"cell": {"a": 4.446, "b": 24.621, "c": 4.284}, "sites": [["La", "4c", 0, 0.0659, 0.25], ["La", "4c", 0, 0.3117, 0.25], ["Ga", "4c", 0, 0.4681, 0.25], ["As", "4c", 0, 0.1886, 0.25]], "relaxed_in": "r²SCAN+rVV10", "starting_structure": "a calculated one from the Alexandria database"}, "values": {"sites": {"La1": {"Vzz_1e21_V_per_m2": -4.54, "asymmetry": 0.69, "isotope": "139La", "quadrupole_coupling_size_MHz": 22.6, "highest_NQR_line_MHz": 4.6}, "La2": {"Vzz_1e21_V_per_m2": 7.0, "asymmetry": 0.21, "isotope": "139La", "quadrupole_coupling_size_MHz": 34.8, "highest_NQR_line_MHz": 7.43}, "Ga": {"Vzz_1e21_V_per_m2": -4.36, "asymmetry": 0.41, "isotope": "69Ga", "quadrupole_coupling_size_MHz": 18.0, "highest_NQR_line_MHz": 9.27}, "As": {"Vzz_1e21_V_per_m2": -1.14, "asymmetry": 0.4, "Vzz_axis": "along b (towards a neighbouring La)", "isotope": "75As", "quadrupole_coupling_size_MHz": 8.55, "highest_NQR_line_MHz": 4.39}}}, "ground_state": {"method": "r²SCAN+rVV10", "program": "dft", "energy_above_hull_meV_per_atom": 24, "magnetic_order": "none"}, "notes_on_the_results": {"notes": ["By Löwdin's projections, As's p orbital along the axis of Vzz holds 1.32 electrons, and the two across it 1.32 each on average. These counts move charge from anions to cations, so they compare only between sites with like neighbours, and to about 0.03 electron. In our tests an imbalance of under 0.2 electron followed the gradient poorly.", "At La1, La2 and Ga, a coarser mesh of k-points may change the gradient by up to a quarter, or by 0.04 × 10²¹ V/m² where it is small."]}, "run_times": {"this_property": ["r²SCAN+rVV10 single point with electric field gradients, 2 runs (8 atoms): 19 s (810 k-points) and 38 s (1,760 k-points) on 16 vCPUs.", "r²SCAN+rVV10 single point (8 atoms, 384 k-points): 17 s on 16 vCPUs (AMD EPYC).", "Together these used 20 vCPU-minutes."]}}